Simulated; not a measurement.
{"formula": "La3Y3Au4", "space_group": "Amm2", "property": "plasma frequency and Fermi velocity", "method": {"name": "r²SCAN", "program": "The DFT code and BoltzTraP2 26.3.1", "known_error": "In our tests on 28 metals, its plasma frequencies missed the measured ones by 13% in the median and were mostly too high, most of all in the magnets Fe and FeSn, at 1.7 and 2.6 times the measured."}, "notes": ["BoltzTraP2 interpolated the bands from 344 irreducible k-points. The sums over the Fermi surface are at 300 K, without spin–orbit coupling. The plasma frequency is Drude's, unscreened. All electrons are taken to have one mean free path λ, which isn't calculated. Correlations that make electrons heavier are left out.", "These are the figures of the magnetic order that is given, and can change much with that order."], "caution": "The crystal's structure or ground state is in some doubt; see the notes after the results.", "structure": {"cell": {"a": 3.954, "b": 11.889, "c": 11.7}, "sites": [["La", "2a", 0, 0, 0], ["La", "4d", 0, 0.1652, 0.3475], ["Y", "2a", 0, 0, 0.6732], ["Y", "4e", 0.5, 0.2496, 0.5968], ["Au", "2b", 0.5, 0, 0.2101], ["Au", "2b", 0.5, 0, 0.4815], ["Au", "4e", 0.5, 0.1295, 0.8325]], "relaxed_in": "r²SCAN", "starting_structure": "a calculated one from the Alexandria database"}, "values": {"plasma_frequency_eV": 2.02, "rms_fermi_velocity_1e5_m_per_s": 2.18, "resistivity_times_mean_free_path_1e-16_ohm_m2": 28.3, "lowest_plasma_frequency_eV": 1.65, "highest_plasma_frequency_eV": 2.37, "resistivity_times_mean_free_path_along_best_axis_1e-16_ohm_m2": 20.3, "resistivity_times_mean_free_path_along_worst_axis_1e-16_ohm_m2": 41.9, "spin_polarisation_of_current_percent": -6}, "ground_state": {"method": "r²SCAN", "program": "dft", "energy_above_hull_meV_per_atom": 43, "magnetic_order": "ferromagnetic", "kind_of_order_is_decided_in_this_method": false}, "notes_on_the_results": {"notes": ["The plasma frequency is 2.37 eV along a, 1.96 along b and 1.65 along c, with a root mean square of 2.02.", "The resistivity times λ is 20.3 × 10⁻¹⁶ Ω m² along a, 30.5 along b and 41.9 along c, with a harmonic mean of 28.3.", "The mean plasma frequency is 1.38 eV for the majority spin and 1.47 eV for the minority spin, which add in squares. In these sums the two spins have 0.47 and 0.43 states per eV and atom, with root-mean-square velocities of 2.06 and 2.29 × 10⁵ m/s. With one relaxation time, the current's spin polarisation is 6%, in favour of the minority spin.", "The remaining notes are on the crystal's structure and ground state.", "The magnetic order is undecided, since a rougher run with opposed spins, which are slight within the atomic spheres, ended near or below parallel spins and wasn't followed up. DFT often gives a metal weak moments that the real one lacks, so this one's may not be real."]}, "run_times": {"this_property": ["r²SCAN single point with band energies, 5 runs (10 atoms, 324 k-points, spin-polarised): from 88 s (bands at 59 k-points) to 2.5 min (bands at 320 k-points) on 16 vCPUs (AMD EPYC), summing to 9.8 min.", "BoltzTraP2, band interpolation and Boltzmann transport, 3 runs (10 atoms, 19 bands): from 5 s (59 irreducible k-points) to 8 s (344 irreducible k-points) on 4 vCPUs (AMD EPYC), summing to 19 s.", "Together these used 2.6 vCPU-hours."]}}